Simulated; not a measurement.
{"formula": "Ce2H2I3Cl", "space_group": "P3m1", "property": "effective masses", "method": {"name": "r²SCAN+rVV10 without spin–orbit coupling or phonons, as the bare bands' conductivity masses, averaged over each edge's carriers at 300 K", "program": "The DFT code and BoltzTraP2 26.3.1"}, "notes": ["A carrier's mass is the harmonic mean over directions.", "The distance to the next band is the least at one k-point, among the states within 0.1 eV of the edge.", "The masses are averaged over magnetic domains.", "Spin–orbit coupling on its heavy atoms can change the masses markedly.", "The moments are held in their order, which a real crystal may have lost at 300 K. Another order, even of nearly the same energy, can halve or double a heavy mass.", "Values are capped at 50 mₑ. A heavier mass is only rough, and the interpolation's noise can make it far too light.", "The remaining notes are on the crystal's structure and ground state.", "r²SCAN leaves the 4f electron of trivalent Ce at the Fermi level, which can make an insulator a metal. A partly filled 4f shell has several states in r²SCAN, and a calculation can end in one that is up to 0.1 eV per atom above the lowest.", "Beside the open 4f shell of trivalent Ce, Eu or Yb, the gap in r²SCAN+rVV10 usually opens at the 4f levels, and was 4 to 8 times too narrow in our tests on five oxides.", "r²SCAN+rVV10 can choose the wrong magnetic order, or give one to a crystal that really has none."], "caution": "Some of these results are doubtful; see the notes after them.", "structure": {"cell": {"a": 4.118, "c": 14.827}, "sites": [["Ce", "1a", 0, 0, 0], ["Ce", "1a", 0, 0, 0.4726], ["H", "1b", "1/3", "2/3", 0.4763], ["H", "1c", "2/3", "1/3", 1], ["I", "1b", "1/3", "2/3", 0.1471], ["I", "1b", "1/3", "2/3", 0.8529], ["I", "1c", "2/3", "1/3", 0.6209], ["Cl", "1c", "2/3", "1/3", 0.3591]], "relaxed_in": "r²SCAN+rVV10", "starting_structure": "a calculated one from the Open Quantum Materials Database"}, "values": {"electron_mass_mₑ": 50, "electron_masses_by_direction_mₑ": {"in the ab plane": 33, "along c": "over 50"}, "electron_density_of_states_mass_mₑ": 13, "effective_density_of_conduction_states_at_300_K_per_cm3": 1.1e+21, "distance_to_the_next_conduction_band_of_its_spin_eV": 0.05, "hole_mass_mₑ": "over 50", "hole_masses_by_direction_mₑ": {"in the ab plane": 47, "along c": "over 50"}, "hole_density_of_states_mass_mₑ": 14, "effective_density_of_valence_states_at_300_K_per_cm3": 1.3e+21, "distance_to_the_next_valence_band_of_its_spin_eV": 0.18}, "ground_state": {"method": "r²SCAN+rVV10", "program": "dft", "energy_above_hull_meV_per_atom": 5, "magnetic_order": "antiferromagnetic", "kind_of_order_is_decided_in_this_method": false}, "notes_on_the_results": {"notes": ["Electrons: 33.2 mₑ in the ab plane and over 100000 along c, with a harmonic mean of 49.8. Their density-of-states mass, with all bands and valleys, is 12.5 mₑ. At the edge's own wavevector, the next band of its spin lies 0.12 eV higher. Among the states within 0.1 eV of the edge, that vertical distance falls to about 0.05 eV.", "Holes: 47.2 mₑ in the ab plane and over 100000 along c, with a harmonic mean of 71. Their density-of-states mass, with all bands and valleys, is 14.2 mₑ. At the edge's own wavevector, the next band of its spin lies 0.19 eV lower. Among the states within 0.1 eV of the edge, that vertical distance falls to about 0.18 eV.", "The conduction band may be cerium's 4f, which r²SCAN misplaces.", "The magnetic cell is twice as large as the crystal's primitive cell. That folds the bands, so the next band can be the same one, brought from another wavevector.", "The remaining notes are on the crystal's structure and ground state.", "The magnetic order is undecided, since the states that were compared may fill their orbitals differently.", "In its magnetic order, a distortion strains the crystal by up to 0.3% and shifts atoms by up to 0.01 Å, which is averaged out in the structure that is given."], "on_the_method": {"known_error": "We have no test on magnets or on bands as narrow as its electrons' and holes', whose masses depend strongly on the functional, and whose real carriers often hop as small polarons."}}, "run_times": {"this_property": ["r²SCAN+rVV10 single point with band energies, 5 runs (16 atoms, 144 k-points, spin-polarised): from 2.5 min (bands at 1 k-point) to 14 min (bands at 320 k-points) on 16 vCPUs, summing to 26 min.", "BoltzTraP2, band interpolation and Boltzmann transport (16 atoms, 16 bands, 40 irreducible k-points): 3 s on 4 vCPUs (AMD EPYC).", "Together these used 6.9 vCPU-hours."]}}